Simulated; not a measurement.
{"formula": "Sr2AuAl4Si3", "space_group": "P-4m2", "property": "optical response and colour of a metal", "method": {"name": "r²SCAN", "program": "dft", "known_error": "In our tests on 21 metals, its reflectance near 633 nm missed the measured one by 4 percentage points in the median, but by 19 to 28 in copper, TiN and AuAl₂, and in an earlier test by 38 in VN."}, "notes": ["The spectrum is that of independent particles, without local fields or spin–orbit coupling. The free electrons' damping isn't calculated, but taken as 0.1 eV. The transitions between bands are smeared by 0.1 eV, and their lifetimes, which would smooth peaks and dips, are left out.", "A reflectance is a flat surface's at normal incidence, and the colour is that of its mirror reflection in daylight. They and ε are means over polarisations. The film is free-standing and has that mean ε, and the sunlight is AM1.5G. The sphere is far smaller than the wavelength, and a value for a range is a mean over photon energy.", "The lowest plasmon is taken as the first energy at which ε₁ rises through zero with an ε₂ under 2, or under 5 if that zero is sharp. The strongest peak of energy loss can lie far higher. Over 8 eV ε₁ often grazes zero, so the plasmon can be many eV wide, and another zero could have counted. Its energy hasn't been tested against measurement."], "structure": {"cell": {"a": 4.496, "c": 10.246}, "sites": [["Sr", "2g", 0, 0.5, 0.2428], ["Au", "1a", 0, 0, 0], ["Al", "1c", 0.5, 0.5, 0.5], ["Al", "1d", 0, 0, 0.5], ["Al", "2g", 0, 0.5, 0.8767], ["Si", "1b", 0.5, 0.5, 0], ["Si", "2g", 0, 0.5, 0.6256]], "relaxed_in": "r²SCAN", "starting_structure": "a calculated one from the Alexandria database"}, "values": {"unscreened_plasma_energy_of_free_electrons_eV": 4.2, "least_unscreened_plasma_energy_over_polarisations_eV": 1.15, "polarisation_of_plasmon_and_onset": "across c", "lowest_plasmon_eV": 13.58, "interband_onset_eV": null, "reflectance_percent": {"450 nm": 56, "550 nm": 53, "633 nm": 57, "650 nm": 58}, "permittivity_at_633_nm": {"ε1": 0.16, "ε2": 20}, "interband_ε2": {"0.5 eV": 70, "0.75 eV": 30, "1 eV": 19, "1.25 eV": 20, "1.5 eV": 24, "2 eV": 20, "3 eV": 17, "5 eV": 6.4}, "colour_CIELAB": {"L*": 79, "a*": 2, "b*": -1, "C*": 2}, "sunlight_absorbed_by_an_opaque_piece_percent": 39, "daylight_through_a_10_nm_film_percent": 22, "width_of_hyperbolic_range_eV": 0.6, "absorption_of_a_small_sphere_in_water_um2_per_um3": {"400 to 700 nm": 14, "700 to 1350 nm": 4.3}, "mean_interband_ε2_from_800_to_2500_nm": 28}, "ground_state": {"method": "r²SCAN", "program": "dft", "energy_above_hull_meV_per_atom": 111, "magnetic_order": "none"}, "notes_on_the_results": {"notes": ["The free electrons' plasma energy is 4.20 eV (5.1 across c and 1.1 along c). The plasmon is given for light polarised across c, where the crystal conducts best. With the transitions between bands, the lowest plasmon lies at 13.58 eV, where that polarisation's ε₁ rises through zero and ε₂, with the free electrons' part, is 0.31.", "Up to 8 eV, the mean ε₂ of the transitions between bands has a local peak of 24 at 1.6 eV. For light polarised across c, the ε₂ of the transitions between bands is already over 1 at 0.3 eV, the lowest energy that is looked at, so no onset is given. A clear window, in which it stays under 1 just above the plasmon, is looked for only where the plasmon lies under 5 eV.", "At 633 nm, by axis, ε is −5.8 + 17i across c and 12 + 26i along c. Depending on the polarisation, it reflects 59% across c and 53% along c, a contrast of 5 points by the unrounded values.", "The absorption of a small sphere of it in water has no strong, clear peak between 0.5 and 5 eV, but rises to 78 μm² per μm³ by 5 eV. The sphere's plasmon needs ε₁ near −3.5 and a small ε₂.", "From 0.45 eV to 1.05 eV the crystal is hyperbolic: ε₁ is negative for one polarisation and positive for another, and in both larger in size than ε₂. The loss matters least at 0.80 eV, where ε is −57 + 38i across c and 23 + 12i along c. Its lower end is set by the negative ε₁, and just beyond it ε is −151 + 151i across c. Its upper end is set by the negative ε₁, and just beyond it ε is −24 + 24i across c."]}, "run_times": {"this_property": ["r²SCAN single point with independent-particle optics (10 atoms, 294 k-points, 147-point k-mesh for the optics, 103 bands, k·p interpolation between the k-points): 1.7 min on 4 vCPUs (Intel Xeon)."]}}